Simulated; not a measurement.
{"formula": "BaBiSbO6", "space_group": "P-31c", "property": "point defect", "of": {"defect": "Co on Bi's site"}, "method": {"name": "r²SCAN supercell at one k-point, searched from several starting structures in PBEsol, relaxed in VASP, given its energies by single points in our DFT code, corrected for its size, and set against HSE06's band edges", "program": "VASP 6.6.1 for the supercells' structures, with our DFT code for their energies, our DFT code for the band edges and the permittivity, and pydefect 0.10.1 for the correction", "known_error": "Twenty-nine levels of Ti to Cu, nearly all in tetrahedral semiconductors, were 0.2 eV from measured ones on average, but both in gaps of over 3.5 eV were 0.8 too high; formation energies were 0.5 eV off for Schottky and Frenkel pairs, nearly all in halides, and a like calculation of neutral oxygen vacancies was 0.8 eV off. All those tests but the oxygen vacancies' had VASP's energies for the supercells, and not our DFT code's. The cells weren't relaxed again in our DFT code, which would usually change the energies only slightly. A capture's relaxation and emission peak are more sensitive to that."}, "notes": ["Charges from +4 to −4 were calculated, in a supercell of 54 atoms whose images lie 9.5 Å apart. There, at one mean-value k-point, away from Γ, VASP relaxed 41 defect structures with PBEsol, and then, with r²SCAN, the best at each charge that the defect held. A relaxation stops, often at its first step in the second functional, once it is predicted to gain under 4 meV more in the first or 8 meV in the second, and that gain is counted. One that runs out of steps may have up to 50 meV left. The size correction (after Kumagai and Oba) uses a static permittivity of 8.1 to 11.6 by axis.", "Only the nearest neighbours are listed, so longer bonds may be left out. In such a compound of Bi, HSE06's gap may be too wide as well as too narrow, and the levels' depths err with it. The edges' error also passes into the formation energies of charged states, and of those with a shallow or localised carrier.", "The remaining notes are on the crystal's structure and ground state.", "The gap in r²SCAN is typically 20 to 30% too narrow, by our tests."], "caution": "Some of these results are doubtful; see the notes after them.", "values": {"host_band_gap_eV": 3.36, "stable_charges": [1, 0, -1], "further_charges_may_be_stable": true, "transition_levels": [{"charges": "+1/0", "above_valence_band_eV": 1.16, "below_conduction_band_eV": 2.2}, {"charges": "0/-1", "above_valence_band_eV": 2.31, "below_conduction_band_eV": 1.05}], "formation_energy_with_fermi_level_at_valence_band_top_eV": {"+2": 0.67, "+1": 0.3, "0": 1.46, "-1": 3.77, "-2": 7.4, "-3": 11.31}, "formation_energy_with_fermi_level_in_mid_gap_eV": 1.46, "growth_for_these_energies": {"chemical_potentials_from_elements_at_0_K_eV": {"Co": -3.29, "Bi": -3.02}, "in_equilibrium_with": ["solid BaBi₂O₆ (structure by analogy)", "solid Bi₄O₇ from the Materials Project", "solid Ba₂Bi₂O₇ (structure by analogy)", "solid BaCoO₃ from the Materials Project"]}, "unpaired_electrons": {"+1": 3, "0": 2, "-1": 1}, "capture_of_a_carrier": {"charge_before": 1, "captures": "electron", "zero_phonon_line_eV": 2.2, "relaxation_energy_eV": 0.65, "mean_phonon_energy_meV": 55, "huang_rhys_factor": null, "classical_barrier_to_nonradiative_capture_eV": null, "emission_peak_if_radiative_eV": 1.54, "emission_width_at_300_K_eV": 0.5}}, "structure": {"cell": {"a": 5.469, "c": 11.574}, "sites": [["Ba", "2b", 0, 0, 0], ["Bi", "2c", "1/3", "2/3", 0.25], ["Sb", "2d", "2/3", "1/3", 0.25], ["O", "12i", 0.0149, 0.39, 0.6507]], "relaxed_in": "r²SCAN", "starting_structure": "a calculated one from the Alexandria database"}, "ground_state": {"method": "r²SCAN", "program": "our DFT code", "energy_above_hull_meV_per_atom": 3, "magnetic_order": "none"}, "notes_on_the_results": {"notes": ["Aligned by the mean electrostatic potential, HSE06's valence-band top lies 0.77 eV below r²SCAN's, and its conduction-band bottom 0.26 eV above r²SCAN's, whose gap is 2.32 eV with the supercell's settings. These values leave out spin–orbit coupling, which widens the ground state's gap by 0.03 eV. Unless it is said below, a deep level stays put while those edges move, so its depth changes by that edge's shift.", "The formation energies and levels are from single points in our DFT code with r²SCAN, at the same k-point, on the structures that VASP relaxed: the perfect cell's and the defect's at charges of +2, +1, 0, −1, −2, −3 and −4. The elements' energies are our DFT code's too, as the chemical potentials are. The structures, the spins, the orbitals that decide which states count and the relaxation that follows a capture are VASP's. So are r²SCAN's own gap and band edges above, and the energy by which the perfect crystal traps a carrier, which therefore compares only roughly with the energies here. Any other structure's energy is VASP's, plus the two codes' difference at the nearest of those charges.", "At a charge of −1, with one unpaired electron and 81% of the atoms' spin on one Co, it has 6 O at 1.86 to 1.92 Å, where Bi had 6 O at 2.11 Å. At a charge of 0, with two unpaired electrons and 75% of the atoms' spin on one Co, it has 6 O at 1.87 Å, where Bi had 6 O at 2.11 Å. At a charge of +1, with three unpaired electrons and 58% of the atoms' spin on one Co, it has 6 O at 1.85 Å, where Bi had 6 O at 2.11 Å.", "By these energies the crystal can't form from O₂ at 1000 K and 1 bar (−1.10 eV for O), so, of the growths that its competing phases allow, the one that needs the least of that gas is taken, whether or not it is the best. These energies put the crystal 3 meV per atom above its competing phases of other formulas, which is within the functional's error, so it is taken as level with them, which narrows the chemical potentials' range or fixes them.", "At a charge of +1 the defect can capture an electron from the conduction-band bottom, which frees 2.20 eV. The atoms then move, by 2.1 amu^½ Å in mass-weighted distance, and give 0.65 eV to phonons, so the emission peaks at 1.54 eV. Of that relaxation, 0.38 eV is the correction for the cell's size, mostly for the ions' polarisation beyond it. The motion and its forces are only those within the cell. By the forces that set off that motion, the phonons' mean energy is 55 meV. That makes the band 0.45 eV wide at half its height in the cold, and 0.50 eV at 300 K. The classical barrier to capture and the Huang–Rhys factor are too sensitive to the small forces that were left on the initial structure to be given. Any error in HSE06's gap passes into these energies. Stiff modes rule the phonons' mean energy, so a Huang–Rhys factor made from it would be a lower bound. This isn't the light of a transition within Co's own d or f shells, which wasn't calculated. The electron is taken from its band's edge, though by this method it first traps itself in this crystal, by 0.37 eV, which would lower the zero-phonon line by as much. In our tests in GaN, this method's emission peaks were 0.15 to 0.9 eV too low.", "Where Co has a partly filled d or f shell, its levels are less sure, since r²SCAN misplaces such a shell. At a charge of −2 a state with two unpaired electrons lay lowest in PBEsol, but had some of its charge in a band. So the one that was kept, with no unpaired electrons, may be an excited state, and that charge more stable than it seems. At a charge of +2 a state with two unpaired electrons lay lowest in PBEsol, but had some of its charge in a band. So the one that was kept, with no unpaired electrons, may be an excited state, and that charge more stable than it seems. At a charge of −3 a state with one unpaired electron lay lowest in PBEsol, but had some of its charge in a band. So the one that was kept, with five unpaired electrons, may be an excited state, and that charge more stable than it seems.", "With the Fermi level at the valence-band top, the formation energy is 15.52 eV at a charge of −4. By these runs that charge is never stable, and in a larger cell the defect may not keep it."]}, "run_times": {"this_property": ["Our DFT code, r²SCAN single point (18 atoms, 48 k-points): 9 s on 4 vCPUs (AMD EPYC).", "Our DFT code, HSE06 single point with band energies (18 atoms, 48 k-points, bands at 1 k-point): 61 s on 16 vCPUs (AMD EPYC).", "Our DFT code, r²SCAN single point with band energies (18 atoms, 75 k-points, bands at 4 k-points): 12 s on 4 vCPUs (AMD EPYC).", "Our DFT code, r²SCAN DFPT Γ-point phonons, permittivity and Born charges with their ground state (18 atoms, 75 k-points, further k-points of its own for the field's response): 55 s on 16 vCPUs (AMD EPYC).", "pydefect, finite-size charge corrections, 50 runs: 2 to 3 s each on 4 vCPUs (AMD EPYC), summing to 1.9 min.", "Our DFT code, r²SCAN single point, 8 runs (54 atoms, 1 k-point): from 15 s (charged cell) to 49 s (spin-polarised) on 4 vCPUs (Intel Xeon), summing to 4.2 min.", "Its runs, timed or not, include those on the perfect crystal, and any on an element, but not those behind its hull of competing phases."]}}